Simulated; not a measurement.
{"formula": "MoSBr", "space_group": "F-43m", "property": "Pockels effect", "method": {"name": "r²SCAN perturbation theory for χ⁽²⁾, the Raman tensors, the Born charges and the vibrations at Γ, in a clamped cell at 0 K and at low optical frequency", "program": "The DFT code, with our own scripts for combining those by Veithen, Gonze and Ghosez's formula", "known_error": "In our tests on three crystals whose gaps in r²SCAN are under 1.5 eV, CdSe's r was 0.9 times the measured one, GaAs's 1.4 times, and CuCl's had the wrong sign."}, "notes": ["r is in Voigt's notation, with x, y and z along a, b and c. Symmetry gives the entries that aren't listed, and all change sign in the inverted crystal.", "Each largest value is over all polarisations of the light and directions of the field. The field's sense, which isn't given, is the one that makes r positive, and its parts' signs follow that.", "A field E changes the refractive index n by −n³rE/2.", "A direction in square brackets is a lattice vector's."], "structure": {"cell": {"a": 10.027}, "sites": [["Mo", "16e", 0.0976, 0.0976, 0.0976], ["S", "16e", 0.8689, 0.8689, 0.8689], ["Br", "16e", 0.3718, 0.3718, 0.3718]], "relaxed_in": "r²SCAN", "starting_structure": "a calculated one from the Materials Project"}, "values": {"largest_r_pm_per_V": 3.34, "largest_n3r_pm_per_V": 69.0, "largest_n3r_over_the_permittivity_along_the_field_pm_per_V": 8.38, "of_the_largest_r": {"light_polarised": "along [111]", "field": "along [111]", "electrons_part_pm_per_V": 2.55, "ions_part_pm_per_V": 0.79, "clamped_permittivity_along_the_field": 8.23, "vibrations_that_give_most": [{"frequency_cm-1": 161, "part_pm_per_V": 0.6, "kinetic_energy": "77% on Br and 17% on Mo"}, {"frequency_cm-1": 237, "part_pm_per_V": 0.27, "kinetic_energy": "84% on Mo and 15% on S"}]}, "r_pm_per_V": {"r41": -2.89}, "electrons_parts_pm_per_V": {"r41": -2.21}, "ions_parts_pm_per_V": {"r41": -0.69}, "refractive_index": 2.744}, "ground_state": {"method": "r²SCAN", "program": "dft", "energy_above_hull_meV_per_atom": 0, "magnetic_order": "none"}, "notes_on_the_results": {"notes": ["The electrons' response keeps r²SCAN's own gap, which is about 1.1 eV on its k-mesh, though a mesh can miss the band edges. The cell is clamped, as above its acoustic resonances, so the part that a piezoelectric strain adds is left out.", "The product n³r is largest for about the same light and field as r.", "The ratio of n³r to the clamped permittivity along the field is largest for about the same light and field as r.", "The remaining notes are on the crystal's structure and ground state.", "At its size, the gap in r²SCAN is typically 20 to 40% too narrow, by our tests, and can be under half the real one."]}, "run_times": {"this_property": ["r²SCAN DFPT Raman tensors and χ⁽²⁾ with their ground state (12 atoms, 4×4×4 k-mesh, further k-points of its own for the field's response): 31 s on 16 vCPUs (AMD EPYC).", "r²SCAN DFPT Γ-point phonons, permittivity and Born charges with their ground state (12 atoms, 5×5×5 k-mesh, further k-points of its own for the field's response): 36 s on 16 vCPUs (AMD EPYC).", "Together these used 18 vCPU-minutes."]}}